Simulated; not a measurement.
{"material": "amorphous Ca₀.₉Pr₀.₁O₁.₀₅ on GaN", "family": "amorphous insulators on GaN and silicon carbide", "design": {"channel": "GaN", "host": "Ca", "guest": "Pr", "share": 0.1, "nitrogen": 0}, "what": "one periodic stack of partly crystallised Ca₀.₉Pr₀.₁O₁.₀₅ and GaN(0001), with two interfaces", "formula": "Ca50Ga120Pr6H18N120O68", "method": "Quenched from the melt with the learned potential PET-MAD, and partly relaxed in r²SCAN (our DFT code) with the channel's inner planes held. The barriers use this stack's line-up, HSE06 edges for the channel, and dielectric-dependent PBE0 edges for the vibrating glass. The channel is two mirrored halves, whose backs are capped with hydrogen and face each other across a gap.", "check_against_measurements": {"summary": "Barriers for holes were compared with 18 photoemission values from three groups, mostly of simple oxides on GaN. A change of insulator within one group's values was 0.63 eV off, against 1.03 eV for predicting no change, but among the metal oxides alone it was hardly better than predicting no change. Barriers for electrons failed the same check (1.6 eV off, no better than no change), and oxynitrides, the interface's own dipole and the other properties are unchecked.", "properties": {"barrier for holes": {"bar": "missed, with an error in a change of 0.63 eV, where 0.5 was allowed and predicting no change gives 1.03", "least_change_taken_as_resolved": "0.65 eV"}}, "failed": {"barrier for electrons": "an error in a change of 1.63 eV, against a bar of 0.50 and 1.60 for predicting no change"}}, "known_limit": "Against 12 measured cases on GaN and SiC, ten of this method's conduction edges were within about 0.8 eV, as often high as low. MgO's was about 3 eV too low, and that of an oxide of Al and Ti 1.5 eV too high. So a change in the barrier for electrons between insulators was no better than predicting none. Where our DFT code holds a lanthanide's 4f shell in the core, it uses pslibrary's PAW files with an added f projector. That projector was set by agreement with VASP, so a repeat in VASP isn't wholly independent.", "caveats": ["The learned potential treated Pr as La. DFT has Pr with its 4f shell in the core, so the edges leave out any 4f levels.", "By our own rule, a cell is partly crystallised if its cations' strongest Bragg peak is over half a perfect crystal's. Glassy ones have 0.15 to 0.4 of it, and some lie between.", "The hybrid's gaps of these glasses can miss those of real films by about 2 eV either way. Silica's is 9.9 eV against a measured 8.9 (Afanas'ev and Stesmans, 2000), and MgO's barriers on GaN are 2.3 eV for holes and 0.1 for electrons, against a measured 1.2 and 2.8 (Supardan and colleagues, 2019)."], "caution": "Some of these results are doubtful; see the notes after them.", "quench_ps": 13.8, "partly_crystallised": true, "strongest_bragg_peak_of_the_cations": 0.65, "barriers_ev": {"electrons": 0.297, "holes": 1.331}, "r2scan_gap_at_one_k_point_ev": 0.439, "largest_force_left_ev_angstrom": 0.187, "structure_from_learned_potential": {"lattice_angstrom": [[9.567, 5.524, 0.0], [-9.567, 5.524, 0.0], [0.0, 0.0, 58.047]], "sites_fractional": [["Ga", 0.0061, 0.5129, 0.4856], ["Ga", 0.1729, 0.8344, 0.4754], ["Ga", 0.0125, 0.9989, 0.4848], ["Ga", 0.16, 0.3281, 0.4855], ["Ga", 0.3481, 0.6592, 0.4855], ["Ga", 0.3385, 0.1794, 0.4845], ["Ga", 0.5189, 0.4979, 0.4829], ["Ga", 0.6754, 0.8473, 0.4847], ["Ga", 0.492, 0.9935, 0.485], ["Ga", 0.6715, 0.3298, 0.4857], ["Ga", 0.8296, 0.6664, 0.4851], ["Ga", 0.8351, 0.1693, 0.4771], ["N", 0.1801, 0.6677, 0.4726], ["N", 0.3351, 0.0082, 0.4719], ["N", 0.1683, 0.1688, 0.4726], ["N", 0.3374, 0.4891, 0.4735], ["N", 0.5021, 0.8329, 0.4731], ["N", 0.5088, 0.3282, 0.4712], ["N", 0.673, 0.6797, 0.4724], ["N", 0.8472, 0.0061, 0.4723], ["N", 0.6615, 0.1576, 0.472], ["N", 0.8355, 0.5014, 0.4735], ["N", 0.0019, 0.8302, 0.4714], ["N", 0.0011, 0.3427, 0.4725], ["Ga", 0.1684, 0.6637, 0.4383], ["Ga", 0.3364, 0.0044, 0.4381], ["Ga", 0.167, 0.1671, 0.4392], ["Ga", 0.3341, 0.4979, 0.4396], ["Ga", 0.5001, 0.833, 0.4394], ["Ga", 0.5012, 0.3326, 0.4385], ["Ga", 0.6675, 0.6685, 0.4391], ["Ga", 0.8347, 0.9984, 0.4383], ["Ga", 0.6638, 0.1661, 0.4384], ["Ga", 0.8329, 0.4999, 0.4397], ["Ga", 0.9974, 0.8327, 0.438], ["Ga", 0.0025, 0.3366, 0.4384], ["N", 0.0, 0.5, 0.4276], ["N", 0.1667, 0.8333, 0.4276], ["N", 0.0, 0.0, 0.4276], ["N", 0.1667, 0.3333, 0.4276], ["N", 0.3333, 0.6667, 0.4276], ["N", 0.3333, 0.1667, 0.4276], ["N", 0.5, 0.5, 0.4276], ["N", 0.6667, 0.8333, 0.4276], ["N", 0.5, 0.0, 0.4276], ["N", 0.6667, 0.3333, 0.4276], ["N", 0.8333, 0.6667, 0.4276], ["N", 0.8333, 0.1667, 0.4276], ["Ga", 0.0, 0.5, 0.3939], ["Ga", 0.1667, 0.8333, 0.3939], ["Ga", 0.0, 0.0, 0.3939], ["Ga", 0.1667, 0.3333, 0.3939], ["Ga", 0.3333, 0.6667, 0.3939], ["Ga", 0.3333, 0.1667, 0.3939], ["Ga", 0.5, 0.5, 0.3939], ["Ga", 0.6667, 0.8333, 0.3939], ["Ga", 0.5, 0.0, 0.3939], ["Ga", 0.6667, 0.3333, 0.3939], ["Ga", 0.8333, 0.6667, 0.3939], ["Ga", 0.8333, 0.1667, 0.3939], ["N", 0.1667, 0.6667, 0.3828], ["N", 0.3333, 1.0, 0.3828], ["N", 0.1667, 0.1667, 0.3828], ["N", 0.3333, 0.5, 0.3828], ["N", 0.5, 0.8333, 0.3828], ["N", 0.5, 0.3333, 0.3828], ["N", 0.6667, 0.6667, 0.3828], ["N", 0.8333, 1.0, 0.3828], ["N", 0.6667, 0.1667, 0.3828], ["N", 0.8333, 0.5, 0.3828], ["N", 0.0, 0.8333, 0.3828], ["N", 1.0, 0.3333, 0.3828], ["Ga", 0.1667, 0.6667, 0.3491], ["Ga", 0.3333, 1.0, 0.3491], ["Ga", 0.1667, 0.1667, 0.3491], ["Ga", 0.3333, 0.5, 0.3491], ["Ga", 0.5, 0.8333, 0.3491], ["Ga", 0.5, 0.3333, 0.3491], ["Ga", 0.6667, 0.6667, 0.3491], ["Ga", 0.8333, 1.0, 0.3491], ["Ga", 0.6667, 0.1667, 0.3491], ["Ga", 0.8333, 0.5, 0.3491], ["Ga", 0.0, 0.8333, 0.3491], ["Ga", 1.0, 0.3333, 0.3491], ["N", 0.0, 0.5, 0.3381], ["N", 0.1667, 0.8333, 0.3381], ["N", 0.0, 0.0, 0.3381], ["N", 0.1667, 0.3333, 0.3381], ["N", 0.3333, 0.6667, 0.3381], ["N", 0.3333, 0.1667, 0.3381], ["N", 0.5, 0.5, 0.3381], ["N", 0.6667, 0.8333, 0.3381], ["N", 0.5, 0.0, 0.3381], ["N", 0.6667, 0.3333, 0.3381], ["N", 0.8333, 0.6667, 0.3381], ["N", 0.8333, 0.1667, 0.3381], ["Ga", 0.0, 0.5, 0.3044], ["Ga", 0.1667, 0.8333, 0.3044], ["Ga", 0.0, 0.0, 0.3044], ["Ga", 0.1667, 0.3333, 0.3044], ["Ga", 0.3333, 0.6667, 0.3044], ["Ga", 0.3333, 0.1667, 0.3044], ["Ga", 0.5, 0.5, 0.3044], ["Ga", 0.6667, 0.8333, 0.3044], ["Ga", 0.5, 0.0, 0.3044], ["Ga", 0.6667, 0.3333, 0.3044], ["Ga", 0.8333, 0.6667, 0.3044], ["Ga", 0.8333, 0.1667, 0.3044], ["N", 0.1667, 0.6667, 0.2934], ["N", 0.3333, 1.0, 0.2934], ["N", 0.1667, 0.1667, 0.2934], ["N", 0.3333, 0.5, 0.2934], ["N", 0.5, 0.8333, 0.2934], ["N", 0.5, 0.3333, 0.2934], ["N", 0.6667, 0.6667, 0.2934], ["N", 0.8333, 1.0, 0.2934], ["N", 0.6667, 0.1667, 0.2934], ["N", 0.8333, 0.5, 0.2934], ["N", 0.0, 0.8333, 0.2934], ["N", 1.0, 0.3333, 0.2934], ["H", 0.3333, 1.0, 0.2758], ["H", 0.1667, 0.1667, 0.2758], ["H", 0.3333, 0.5, 0.2758], ["H", 0.5, 0.8333, 0.2758], ["H", 0.6667, 0.6667, 0.2758], ["H", 0.6667, 0.1667, 0.2758], ["H", 0.8333, 0.5, 0.2758], ["H", 0.0, 0.8333, 0.2758], ["H", 1.0, 0.3333, 0.2758], ["Ga", 0.9991, 0.4989, 0.999], ["Ga", 0.1652, 0.833, 0.0066], ["Ga", 0.9882, 0.9986, 0.9974], ["Ga", 0.1738, 0.3311, 0.9986], ["Ga", 0.3292, 0.6673, 0.9963], ["Ga", 0.3265, 0.1588, 0.9986], ["Ga", 0.5033, 0.5055, 0.0076], ["Ga", 0.6597, 0.8239, 0.998], ["Ga", 0.5069, 0.9951, 0.9987], ["Ga", 0.6614, 0.3344, 0.9988], ["Ga", 0.8393, 0.6633, 0.9984], ["Ga", 0.8369, 0.1772, 0.9982], ["N", 0.1663, 0.6663, 0.0115], ["N", 0.3377, 0.999, 0.0106], ["N", 0.1609, 0.1589, 0.0102], ["N", 0.3339, 0.5046, 0.0108], ["N", 0.4955, 0.8257, 0.0106], ["N", 0.4916, 0.3297, 0.0112], ["N", 0.6755, 0.6673, 0.0119], ["N", 0.8237, 0.999, 0.0096], ["N", 0.6647, 0.1692, 0.0104], ["N", 0.8306, 0.495, 0.011], ["N", 0.9987, 0.8369, 0.0109], ["N", 0.0099, 0.3375, 0.0108], ["Ga", 0.1668, 0.6642, 0.0451], ["Ga", 0.3365, 0.0019, 0.045], ["Ga", 0.1652, 0.1653, 0.0439], ["Ga", 0.3302, 0.5006, 0.0449], ["Ga", 0.4992, 0.8317, 0.0439], ["Ga", 0.4995, 0.3307, 0.0452], ["Ga", 0.6706, 0.6699, 0.0454], ["Ga", 0.8317, 0.0004, 0.0435], ["Ga", 0.6673, 0.1672, 0.0439], ["Ga", 0.8331, 0.4992, 0.0442], ["Ga", 0.9977, 0.8343, 0.0449], ["Ga", 0.001, 0.3335, 0.0441], ["N", 0.0, 0.5, 0.0558], ["N", 0.1667, 0.8333, 0.0558], ["N", 0.0, 0.0, 0.0558], ["N", 0.1667, 0.3333, 0.0558], ["N", 0.3333, 0.6667, 0.0558], ["N", 0.3333, 0.1667, 0.0558], ["N", 0.5, 0.5, 0.0558], ["N", 0.6667, 0.8333, 0.0558], ["N", 0.5, 0.0, 0.0558], ["N", 0.6667, 0.3333, 0.0558], ["N", 0.8333, 0.6667, 0.0558], ["N", 0.8333, 0.1667, 0.0558], ["Ga", 0.0, 0.5, 0.0895], ["Ga", 0.1667, 0.8333, 0.0895], ["Ga", 0.0, 0.0, 0.0895], ["Ga", 0.1667, 0.3333, 0.0895], ["Ga", 0.3333, 0.6667, 0.0895], ["Ga", 0.3333, 0.1667, 0.0895], ["Ga", 0.5, 0.5, 0.0895], ["Ga", 0.6667, 0.8333, 0.0895], ["Ga", 0.5, 0.0, 0.0895], ["Ga", 0.6667, 0.3333, 0.0895], ["Ga", 0.8333, 0.6667, 0.0895], ["Ga", 0.8333, 0.1667, 0.0895], ["N", 0.1667, 0.6667, 0.1005], ["N", 0.3333, 1.0, 0.1005], ["N", 0.1667, 0.1667, 0.1005], ["N", 0.3333, 0.5, 0.1005], ["N", 0.5, 0.8333, 0.1005], ["N", 0.5, 0.3333, 0.1005], ["N", 0.6667, 0.6667, 0.1005], ["N", 0.8333, 1.0, 0.1005], ["N", 0.6667, 0.1667, 0.1005], ["N", 0.8333, 0.5, 0.1005], ["N", 0.0, 0.8333, 0.1005], ["N", 1.0, 0.3333, 0.1005], ["Ga", 0.1667, 0.6667, 0.1342], ["Ga", 0.3333, 1.0, 0.1342], ["Ga", 0.1667, 0.1667, 0.1342], ["Ga", 0.3333, 0.5, 0.1342], ["Ga", 0.5, 0.8333, 0.1342], ["Ga", 0.5, 0.3333, 0.1342], ["Ga", 0.6667, 0.6667, 0.1342], ["Ga", 0.8333, 1.0, 0.1342], ["Ga", 0.6667, 0.1667, 0.1342], ["Ga", 0.8333, 0.5, 0.1342], ["Ga", 0.0, 0.8333, 0.1342], ["Ga", 1.0, 0.3333, 0.1342], ["N", 0.0, 0.5, 0.1453], ["N", 0.1667, 0.8333, 0.1453], ["N", 0.0, 0.0, 0.1453], ["N", 0.1667, 0.3333, 0.1453], ["N", 0.3333, 0.6667, 0.1453], ["N", 0.3333, 0.1667, 0.1453], ["N", 0.5, 0.5, 0.1453], ["N", 0.6667, 0.8333, 0.1453], ["N", 0.5, 0.0, 0.1453], ["N", 0.6667, 0.3333, 0.1453], ["N", 0.8333, 0.6667, 0.1453], ["N", 0.8333, 0.1667, 0.1453], ["Ga", 0.0, 0.5, 0.179], ["Ga", 0.1667, 0.8333, 0.179], ["Ga", 0.0, 0.0, 0.179], ["Ga", 0.1667, 0.3333, 0.179], ["Ga", 0.3333, 0.6667, 0.179], ["Ga", 0.3333, 0.1667, 0.179], ["Ga", 0.5, 0.5, 0.179], ["Ga", 0.6667, 0.8333, 0.179], ["Ga", 0.5, 0.0, 0.179], ["Ga", 0.6667, 0.3333, 0.179], ["Ga", 0.8333, 0.6667, 0.179], ["Ga", 0.8333, 0.1667, 0.179], ["N", 0.1667, 0.6667, 0.19], ["N", 0.3333, 1.0, 0.19], ["N", 0.1667, 0.1667, 0.19], ["N", 0.3333, 0.5, 0.19], ["N", 0.5, 0.8333, 0.19], ["N", 0.5, 0.3333, 0.19], ["N", 0.6667, 0.6667, 0.19], ["N", 0.8333, 1.0, 0.19], ["N", 0.6667, 0.1667, 0.19], ["N", 0.8333, 0.5, 0.19], ["N", 0.0, 0.8333, 0.19], ["N", 1.0, 0.3333, 0.19], ["H", 0.3333, 1.0, 0.2076], ["H", 0.1667, 0.1667, 0.2076], ["H", 0.3333, 0.5, 0.2076], ["H", 0.5, 0.8333, 0.2076], ["H", 0.6667, 0.6667, 0.2076], ["H", 0.6667, 0.1667, 0.2076], ["H", 0.8333, 0.5, 0.2076], ["H", 0.0, 0.8333, 0.2076], ["H", 1.0, 0.3333, 0.2076], ["O", 0.7311, 0.5807, 0.921], ["O", 0.375, 0.6275, 0.5162], ["Ca", 0.8093, 0.1793, 0.6779], ["O", 0.8754, 0.5176, 0.7617], ["O", 0.9446, 0.3733, 0.5612], ["Ca", 0.57, 0.9036, 0.6438], ["Ca", 0.6313, 0.3618, 0.6273], ["Pr", 0.5953, 0.3437, 0.9004], ["O", 0.4326, 0.9643, 0.5151], ["O", 0.0703, 0.6149, 0.6533], ["Ca", 0.295, 0.361, 0.8899], ["O", 0.5267, 0.5016, 0.6088], ["O", 0.4897, 0.8306, 0.607], ["O", 0.5172, 0.4848, 0.8782], ["Ca", 0.0541, 0.5965, 0.5794], ["Ca", 0.5418, 0.1963, 0.6745], ["Ca", 0.6557, 0.6973, 0.897], ["Ca", 0.167, 0.1684, 0.5368], ["O", 0.0305, 0.5475, 0.9187], ["O", 0.6229, 0.401, 0.5616], ["O", 0.3565, 0.2292, 0.5151], ["O", 0.0221, 0.2181, 0.9242], ["O", 0.6846, 0.8785, 0.9204], ["O", 0.8718, 0.6718, 0.9681], ["O", 0.8291, 0.2978, 0.8216], ["Pr", 0.3976, 0.607, 0.5861], ["Ca", 0.0905, 0.7995, 0.5289], ["O", 0.8673, 0.8445, 0.6053], ["Ca", 0.4401, 0.3834, 0.9561], ["O", 0.4559, 0.2971, 0.653], ["Ca", 0.9591, 0.0361, 0.6296], ["O", 0.2914, 0.7118, 0.5637], ["Ca", 0.8362, 0.8563, 0.5355], ["O", 0.7725, 0.4361, 0.8738], ["Ca", 0.2822, 0.9529, 0.8955], ["O", 0.61, 0.709, 0.5621], ["Ca", 0.0643, 0.2726, 0.5847], ["O", 0.7869, 0.9773, 0.6641], ["Pr", 0.1421, 0.1051, 0.9403], ["Ca", 0.2908, 0.0747, 0.6343], ["O", 0.942, 0.0645, 0.5603], ["Ca", 0.7049, 0.5596, 0.8522], ["O", 0.6287, 0.0625, 0.5627], ["Ca", 0.972, 0.7303, 0.6303], ["Ca", 0.8005, 0.4954, 0.5313], ["Ca", 0.1423, 0.7248, 0.9459], ["O", 0.1268, 0.7815, 0.8734], ["Ca", 0.3846, 0.2725, 0.5861], ["O", 0.2903, 0.065, 0.5626], ["O", 0.4229, 0.9709, 0.6615], ["Pr", 0.8609, 0.8172, 0.6796], ["Ca", 0.6129, 0.0173, 0.8966], ["O", 0.2236, 0.3373, 0.968], ["O", 0.7024, 0.9126, 0.5149], ["Ca", 0.8092, 0.0857, 0.9421], ["Ca", 0.2023, 0.6413, 0.8896], ["O", 0.1117, 0.8945, 0.9242], ["Pr", 0.3985, 0.9542, 0.584], ["O", 0.6259, 0.3519, 0.968], ["O", 0.7597, 0.2981, 0.6524], ["Ca", 0.5008, 0.5273, 0.6471], ["O", 0.1556, 0.5006, 0.6048], ["O", 0.4041, 0.684, 0.6547], ["O", 0.8454, 0.4941, 0.6058], ["Ca", 0.4766, 0.486, 0.5359], ["Ca", 0.0752, 0.9476, 0.5835], ["Ca", 0.8461, 0.1826, 0.5357], ["Ca", 0.2535, 0.6903, 0.6264], ["Ca", 0.8729, 0.4864, 0.8016], ["O", 0.0146, 0.5326, 0.9686], ["O", 0.0447, 0.9807, 0.5153], ["O", 0.7116, 0.2817, 0.515], ["O", 0.4976, 0.1303, 0.8799], ["O", 0.5299, 0.9841, 0.9678], ["O", 0.2985, 0.6618, 0.9653], ["Ca", 0.691, 0.2382, 0.853], ["Ca", 0.8742, 0.8452, 0.7996], ["O", 0.0338, 0.9151, 0.6549], ["O", 0.6951, 0.2072, 0.9217], ["O", 0.8647, 0.2385, 0.9687], ["O", 0.8736, 0.7045, 0.5154], ["O", 0.7952, 0.1419, 0.8705], ["Ca", 0.9452, 0.3862, 0.6263], ["Ca", 0.968, 0.7309, 0.7464], ["O", 0.6132, 0.4946, 0.5091], ["O", 0.965, 0.9991, 0.8279], ["O", 0.8778, 0.167, 0.6099], ["O", 0.2894, 0.3916, 0.5632], ["Ca", 0.4892, 0.8032, 0.9446], ["O", 0.7344, 0.2937, 0.6999], ["Ca", 0.7478, 0.9704, 0.5854], ["O", 0.6247, 0.7563, 0.9687], ["Ca", 0.9247, 0.1705, 0.8392], ["O", 0.0941, 0.298, 0.5157], ["O", 0.7565, 0.624, 0.6568], ["O", 0.3715, 0.2798, 0.9212], ["Ca", 0.9968, 0.8403, 0.8487], ["O", 0.3328, 0.1484, 0.9672], ["O", 0.376, 0.8308, 0.9108], ["Ca", 0.0857, 0.404, 0.9502], ["Ca", 0.1669, 0.5, 0.5357], ["Ca", 0.7265, 0.2827, 0.58], ["O", 0.499, 0.1717, 0.6051], ["Ca", 0.7743, 0.4392, 0.7293], ["Ca", 0.9342, 0.6663, 0.8972], ["Pr", 0.7374, 0.6226, 0.5847], ["O", 0.8538, 0.6581, 0.8204], ["O", 0.1842, 0.8381, 0.609], ["O", 0.1707, 0.1397, 0.6086], ["Ca", 0.8247, 0.4747, 0.9479], ["Ca", 0.8007, 0.7815, 0.9465], ["Ca", 0.5008, 0.8347, 0.5352], ["Ca", 0.8565, 0.506, 0.6753], ["Ca", 0.4925, 0.1654, 0.5341], ["O", 0.9204, 0.8596, 0.7638], ["Ca", 0.2764, 0.7545, 0.6742], ["Ca", 0.94, 0.3163, 0.8969], ["O", 0.8819, 0.6441, 0.7072], ["Ca", 0.5232, 0.1465, 0.9496], ["O", 0.9607, 0.7273, 0.5625], ["O", 0.8232, 0.743, 0.8729], ["O", 0.0358, 0.5693, 0.5161], ["O", 0.9559, 0.9926, 0.9661], ["O", 0.1507, 0.4268, 0.8795]]}, "structure_after_r2scan": {"lattice_angstrom": [[9.567, 5.524, 0.0], [-9.567, 5.524, 0.0], [0.0, 0.0, 58.047]], "sites_fractional": [["Ga", 0.9986, 0.5104, 0.4856], ["Ga", 0.1729, 0.835, 0.4759], ["Ga", 0.0066, 0.9965, 0.4846], ["Ga", 0.1643, 0.3308, 0.4851], ["Ga", 0.3384, 0.6579, 0.4855], ["Ga", 0.3337, 0.1765, 0.4848], ["Ga", 0.5177, 0.5025, 0.4835], ["Ga", 0.6685, 0.8449, 0.485], ["Ga", 0.4896, 0.9919, 0.4853], ["Ga", 0.6664, 0.3222, 0.485], ["Ga", 0.8312, 0.6686, 0.4838], ["Ga", 0.8344, 0.1667, 0.4771], ["N", 0.1731, 0.6655, 0.4726], ["N", 0.3346, 0.0084, 0.472], ["N", 0.1643, 0.1665, 0.4726], ["N", 0.3382, 0.4927, 0.4733], ["N", 0.4965, 0.8305, 0.4731], ["N", 0.5062, 0.3303, 0.4722], ["N", 0.6717, 0.6794, 0.4723], ["N", 0.8414, 0.0019, 0.4724], ["N", 0.6609, 0.1552, 0.4721], ["N", 0.8286, 0.4973, 0.4732], ["N", 0.0023, 0.8307, 0.4714], ["N", 0.0003, 0.3408, 0.4733], ["Ga", 0.1679, 0.6639, 0.4384], ["Ga", 0.3363, 0.0044, 0.4382], ["Ga", 0.1667, 0.1669, 0.4392], ["Ga", 0.3345, 0.4987, 0.4396], ["Ga", 0.4994, 0.8326, 0.4395], ["Ga", 0.5009, 0.333, 0.439], ["Ga", 0.6669, 0.6684, 0.439], ["Ga", 0.8341, 0.9977, 0.4383], ["Ga", 0.6637, 0.1655, 0.4383], ["Ga", 0.8321, 0.4993, 0.4395], ["Ga", 0.998, 0.8329, 0.4379], ["Ga", 0.0027, 0.3366, 0.4387], ["N", 0.0, 0.5, 0.4276], ["N", 0.1667, 0.8333, 0.4276], ["N", 0.0, 0.0, 0.4276], ["N", 0.1667, 0.3333, 0.4276], ["N", 0.3333, 0.6667, 0.4276], ["N", 0.3333, 0.1667, 0.4276], ["N", 0.5, 0.5, 0.4276], ["N", 0.6667, 0.8333, 0.4276], ["N", 0.5, 0.0, 0.4276], ["N", 0.6667, 0.3333, 0.4276], ["N", 0.8333, 0.6667, 0.4276], ["N", 0.8333, 0.1667, 0.4276], ["Ga", 0.0, 0.5, 0.3939], ["Ga", 0.1667, 0.8333, 0.3939], ["Ga", 0.0, 0.0, 0.3939], ["Ga", 0.1667, 0.3333, 0.3939], ["Ga", 0.3333, 0.6667, 0.3939], ["Ga", 0.3333, 0.1667, 0.3939], ["Ga", 0.5, 0.5, 0.3939], ["Ga", 0.6667, 0.8333, 0.3939], ["Ga", 0.5, 0.0, 0.3939], ["Ga", 0.6667, 0.3333, 0.3939], ["Ga", 0.8333, 0.6667, 0.3939], ["Ga", 0.8333, 0.1667, 0.3939], ["N", 0.1667, 0.6667, 0.3828], ["N", 0.3333, 1.0, 0.3828], ["N", 0.1667, 0.1667, 0.3828], ["N", 0.3333, 0.5, 0.3828], ["N", 0.5, 0.8333, 0.3828], ["N", 0.5, 0.3333, 0.3828], ["N", 0.6667, 0.6667, 0.3828], ["N", 0.8333, 1.0, 0.3828], ["N", 0.6667, 0.1667, 0.3828], ["N", 0.8333, 0.5, 0.3828], ["N", 0.0, 0.8333, 0.3828], ["N", 1.0, 0.3333, 0.3828], ["Ga", 0.1667, 0.6667, 0.3491], ["Ga", 0.3333, 1.0, 0.3491], ["Ga", 0.1667, 0.1667, 0.3491], ["Ga", 0.3333, 0.5, 0.3491], ["Ga", 0.5, 0.8333, 0.3491], ["Ga", 0.5, 0.3333, 0.3491], ["Ga", 0.6667, 0.6667, 0.3491], ["Ga", 0.8333, 1.0, 0.3491], ["Ga", 0.6667, 0.1667, 0.3491], ["Ga", 0.8333, 0.5, 0.3491], ["Ga", 0.0, 0.8333, 0.3491], ["Ga", 1.0, 0.3333, 0.3491], ["N", 0.0, 0.5, 0.3381], ["N", 0.1667, 0.8333, 0.3381], ["N", 0.0, 0.0, 0.3381], ["N", 0.1667, 0.3333, 0.3381], ["N", 0.3333, 0.6667, 0.3381], ["N", 0.3333, 0.1667, 0.3381], ["N", 0.5, 0.5, 0.3381], ["N", 0.6667, 0.8333, 0.3381], ["N", 0.5, 0.0, 0.3381], ["N", 0.6667, 0.3333, 0.3381], ["N", 0.8333, 0.6667, 0.3381], ["N", 0.8333, 0.1667, 0.3381], ["Ga", 0.0, 0.5, 0.3044], ["Ga", 0.1667, 0.8333, 0.3044], ["Ga", 0.0, 0.0, 0.3044], ["Ga", 0.1667, 0.3333, 0.3044], ["Ga", 0.3333, 0.6667, 0.3044], ["Ga", 0.3333, 0.1667, 0.3044], ["Ga", 0.5, 0.5, 0.3044], ["Ga", 0.6667, 0.8333, 0.3044], ["Ga", 0.5, 0.0, 0.3044], ["Ga", 0.6667, 0.3333, 0.3044], ["Ga", 0.8333, 0.6667, 0.3044], ["Ga", 0.8333, 0.1667, 0.3044], ["N", 0.1667, 0.6667, 0.2934], ["N", 0.3333, 1.0, 0.2934], ["N", 0.1667, 0.1667, 0.2934], ["N", 0.3333, 0.5, 0.2934], ["N", 0.5, 0.8333, 0.2934], ["N", 0.5, 0.3333, 0.2934], ["N", 0.6667, 0.6667, 0.2934], ["N", 0.8333, 1.0, 0.2934], ["N", 0.6667, 0.1667, 0.2934], ["N", 0.8333, 0.5, 0.2934], ["N", 0.0, 0.8333, 0.2934], ["N", 1.0, 0.3333, 0.2934], ["H", 0.3333, 1.0, 0.2758], ["H", 0.1667, 0.1667, 0.2758], ["H", 0.3333, 0.5, 0.2758], ["H", 0.5, 0.8333, 0.2758], ["H", 0.6667, 0.6667, 0.2758], ["H", 0.6667, 0.1667, 0.2758], ["H", 0.8333, 0.5, 0.2758], ["H", 0.0, 0.8333, 0.2758], ["H", 1.0, 0.3333, 0.2758], ["Ga", 0.0001, 0.5034, 0.9984], ["Ga", 0.1656, 0.834, 0.006], ["Ga", 0.9914, 0.0004, 0.9981], ["Ga", 0.1741, 0.3313, 0.9991], ["Ga", 0.3301, 0.666, 0.9966], ["Ga", 0.328, 0.1613, 0.9989], ["Ga", 0.5023, 0.5047, 0.0082], ["Ga", 0.6658, 0.8336, 0.9976], ["Ga", 0.5038, 0.9955, 0.9986], ["Ga", 0.6623, 0.3358, 0.9989], ["Ga", 0.8355, 0.6624, 0.9989], ["Ga", 0.8371, 0.1793, 0.9985], ["N", 0.1676, 0.6678, 0.0112], ["N", 0.3367, 0.0002, 0.0108], ["N", 0.1628, 0.1604, 0.0107], ["N", 0.3335, 0.5038, 0.0113], ["N", 0.4975, 0.8275, 0.0103], ["N", 0.4931, 0.3309, 0.0116], ["N", 0.6725, 0.6706, 0.0112], ["N", 0.8286, 0.0041, 0.0101], ["N", 0.6641, 0.1692, 0.0103], ["N", 0.8315, 0.4962, 0.0112], ["N", 0.9981, 0.8358, 0.0107], ["N", 0.01, 0.3406, 0.0105], ["Ga", 0.1668, 0.6645, 0.0448], ["Ga", 0.3362, 0.0018, 0.0448], ["Ga", 0.1655, 0.1655, 0.0441], ["Ga", 0.33, 0.5006, 0.0451], ["Ga", 0.4996, 0.8321, 0.0436], ["Ga", 0.4995, 0.3305, 0.0453], ["Ga", 0.6706, 0.6709, 0.0451], ["Ga", 0.8324, 0.0012, 0.0436], ["Ga", 0.6669, 0.1669, 0.0438], ["Ga", 0.8333, 0.499, 0.0442], ["Ga", 0.9981, 0.8344, 0.0448], ["Ga", 0.001, 0.3341, 0.0438], ["N", 0.0, 0.5, 0.0558], ["N", 0.1667, 0.8333, 0.0558], ["N", 0.0, 0.0, 0.0558], ["N", 0.1667, 0.3333, 0.0558], ["N", 0.3333, 0.6667, 0.0558], ["N", 0.3333, 0.1667, 0.0558], ["N", 0.5, 0.5, 0.0558], ["N", 0.6667, 0.8333, 0.0558], ["N", 0.5, 0.0, 0.0558], ["N", 0.6667, 0.3333, 0.0558], ["N", 0.8333, 0.6667, 0.0558], ["N", 0.8333, 0.1667, 0.0558], ["Ga", 0.0, 0.5, 0.0895], ["Ga", 0.1667, 0.8333, 0.0895], ["Ga", 0.0, 0.0, 0.0895], ["Ga", 0.1667, 0.3333, 0.0895], ["Ga", 0.3333, 0.6667, 0.0895], ["Ga", 0.3333, 0.1667, 0.0895], ["Ga", 0.5, 0.5, 0.0895], ["Ga", 0.6667, 0.8333, 0.0895], ["Ga", 0.5, 0.0, 0.0895], ["Ga", 0.6667, 0.3333, 0.0895], ["Ga", 0.8333, 0.6667, 0.0895], ["Ga", 0.8333, 0.1667, 0.0895], ["N", 0.1667, 0.6667, 0.1005], ["N", 0.3333, 1.0, 0.1005], ["N", 0.1667, 0.1667, 0.1005], ["N", 0.3333, 0.5, 0.1005], ["N", 0.5, 0.8333, 0.1005], ["N", 0.5, 0.3333, 0.1005], ["N", 0.6667, 0.6667, 0.1005], ["N", 0.8333, 1.0, 0.1005], ["N", 0.6667, 0.1667, 0.1005], ["N", 0.8333, 0.5, 0.1005], ["N", 0.0, 0.8333, 0.1005], ["N", 1.0, 0.3333, 0.1005], ["Ga", 0.1667, 0.6667, 0.1342], ["Ga", 0.3333, 1.0, 0.1342], ["Ga", 0.1667, 0.1667, 0.1342], ["Ga", 0.3333, 0.5, 0.1342], ["Ga", 0.5, 0.8333, 0.1342], ["Ga", 0.5, 0.3333, 0.1342], ["Ga", 0.6667, 0.6667, 0.1342], ["Ga", 0.8333, 1.0, 0.1342], ["Ga", 0.6667, 0.1667, 0.1342], ["Ga", 0.8333, 0.5, 0.1342], ["Ga", 0.0, 0.8333, 0.1342], ["Ga", 1.0, 0.3333, 0.1342], ["N", 0.0, 0.5, 0.1453], ["N", 0.1667, 0.8333, 0.1453], ["N", 0.0, 0.0, 0.1453], ["N", 0.1667, 0.3333, 0.1453], ["N", 0.3333, 0.6667, 0.1453], ["N", 0.3333, 0.1667, 0.1453], ["N", 0.5, 0.5, 0.1453], ["N", 0.6667, 0.8333, 0.1453], ["N", 0.5, 0.0, 0.1453], ["N", 0.6667, 0.3333, 0.1453], ["N", 0.8333, 0.6667, 0.1453], ["N", 0.8333, 0.1667, 0.1453], ["Ga", 0.0, 0.5, 0.179], ["Ga", 0.1667, 0.8333, 0.179], ["Ga", 0.0, 0.0, 0.179], ["Ga", 0.1667, 0.3333, 0.179], ["Ga", 0.3333, 0.6667, 0.179], ["Ga", 0.3333, 0.1667, 0.179], ["Ga", 0.5, 0.5, 0.179], ["Ga", 0.6667, 0.8333, 0.179], ["Ga", 0.5, 0.0, 0.179], ["Ga", 0.6667, 0.3333, 0.179], ["Ga", 0.8333, 0.6667, 0.179], ["Ga", 0.8333, 0.1667, 0.179], ["N", 0.1667, 0.6667, 0.19], ["N", 0.3333, 1.0, 0.19], ["N", 0.1667, 0.1667, 0.19], ["N", 0.3333, 0.5, 0.19], ["N", 0.5, 0.8333, 0.19], ["N", 0.5, 0.3333, 0.19], ["N", 0.6667, 0.6667, 0.19], ["N", 0.8333, 1.0, 0.19], ["N", 0.6667, 0.1667, 0.19], ["N", 0.8333, 0.5, 0.19], ["N", 0.0, 0.8333, 0.19], ["N", 1.0, 0.3333, 0.19], ["H", 0.3333, 1.0, 0.2076], ["H", 0.1667, 0.1667, 0.2076], ["H", 0.3333, 0.5, 0.2076], ["H", 0.5, 0.8333, 0.2076], ["H", 0.6667, 0.6667, 0.2076], ["H", 0.6667, 0.1667, 0.2076], ["H", 0.8333, 0.5, 0.2076], ["H", 0.0, 0.8333, 0.2076], ["H", 1.0, 0.3333, 0.2076], ["O", 0.7187, 0.5797, 0.9209], ["O", 0.3425, 0.6264, 0.5167], ["Ca", 0.7665, 0.1665, 0.6793], ["O", 0.8423, 0.5314, 0.7627], ["O", 0.9098, 0.3539, 0.5621], ["Ca", 0.5259, 0.8861, 0.6457], ["Ca", 0.5888, 0.3439, 0.6281], ["Pr", 0.5725, 0.3465, 0.8995], ["O", 0.4306, 0.9655, 0.5152], ["O", 0.0286, 0.6, 0.6551], ["Ca", 0.269, 0.3594, 0.8911], ["O", 0.4852, 0.4863, 0.6091], ["O", 0.4372, 0.8089, 0.6092], ["O", 0.4879, 0.4959, 0.8794], ["Ca", 0.0164, 0.5851, 0.5808], ["Ca", 0.4988, 0.183, 0.6762], ["Ca", 0.6377, 0.7021, 0.8986], ["Ca", 0.1367, 0.1454, 0.538], ["O", 0.0138, 0.538, 0.9163], ["O", 0.5919, 0.3776, 0.5642], ["O", 0.3343, 0.2114, 0.5158], ["O", 0.0215, 0.2154, 0.9251], ["O", 0.6669, 0.8924, 0.9185], ["O", 0.8473, 0.6561, 0.9685], ["O", 0.8307, 0.3303, 0.8233], ["Pr", 0.361, 0.5932, 0.5868], ["Ca", 0.0611, 0.7827, 0.5297], ["O", 0.8278, 0.8258, 0.6062], ["Ca", 0.4406, 0.3895, 0.9565], ["O", 0.4155, 0.2845, 0.6542], ["Ca", 0.9185, 0.0206, 0.6299], ["O", 0.2524, 0.6999, 0.564], ["Ca", 0.8075, 0.8389, 0.5355], ["O", 0.7391, 0.4474, 0.8709], ["Ca", 0.2625, 0.9429, 0.896], ["O", 0.5838, 0.7211, 0.5663], ["Ca", 0.027, 0.2587, 0.5851], ["O", 0.7421, 0.9632, 0.6658], ["Pr", 0.1494, 0.1115, 0.9411], ["Ca", 0.2487, 0.0624, 0.6349], ["O", 0.9066, 0.0459, 0.5607], ["Ca", 0.6729, 0.5756, 0.8517], ["O", 0.5913, 0.0477, 0.5635], ["Ca", 0.929, 0.7143, 0.6308], ["Ca", 0.7545, 0.488, 0.5319], ["Ca", 0.1504, 0.721, 0.9416], ["O", 0.1056, 0.7765, 0.8734], ["Ca", 0.3492, 0.2585, 0.5865], ["O", 0.2495, 0.045, 0.5631], ["O", 0.3828, 0.9546, 0.6644], ["Pr", 0.8172, 0.802, 0.6791], ["Ca", 0.6113, 0.0371, 0.8969], ["O", 0.2211, 0.3342, 0.9686], ["O", 0.6837, 0.9095, 0.5153], ["Ca", 0.8095, 0.0557, 0.9461], ["Ca", 0.1768, 0.6273, 0.8868], ["O", 0.1036, 0.8953, 0.9262], ["Pr", 0.3568, 0.9358, 0.5852], ["O", 0.6248, 0.3528, 0.9686], ["O", 0.7196, 0.2853, 0.6534], ["Ca", 0.4608, 0.5138, 0.6478], ["O", 0.1188, 0.489, 0.6057], ["O", 0.3621, 0.6665, 0.6569], ["O", 0.807, 0.4821, 0.6071], ["Ca", 0.3858, 0.4419, 0.5307], ["Ca", 0.0331, 0.9295, 0.5842], ["Ca", 0.7865, 0.1525, 0.5377], ["Ca", 0.2133, 0.6761, 0.6277], ["Ca", 0.8572, 0.511, 0.8038], ["O", 0.0148, 0.5367, 0.9678], ["O", 0.0178, 0.9692, 0.5155], ["O", 0.6846, 0.2784, 0.5156], ["O", 0.4763, 0.1254, 0.8812], ["O", 0.5076, 0.9801, 0.9675], ["O", 0.3053, 0.6485, 0.9655], ["Ca", 0.6799, 0.2492, 0.8523], ["Ca", 0.8697, 0.8872, 0.8029], ["O", 0.9968, 0.9045, 0.6546], ["O", 0.6876, 0.2373, 0.9207], ["O", 0.8581, 0.2301, 0.9685], ["O", 0.8529, 0.6944, 0.5145], ["O", 0.7846, 0.1606, 0.8718], ["Ca", 0.9077, 0.3745, 0.6276], ["Ca", 0.9145, 0.7411, 0.748], ["O", 0.5757, 0.5062, 0.5131], ["O", 0.9684, 0.0328, 0.832], ["O", 0.8391, 0.1551, 0.6104], ["O", 0.2523, 0.3769, 0.5655], ["Ca", 0.4842, 0.806, 0.9448], ["O", 0.6956, 0.2872, 0.7009], ["Ca", 0.7096, 0.9456, 0.5856], ["O", 0.6643, 0.8168, 0.9665], ["Ca", 0.9503, 0.222, 0.8448], ["O", 0.1394, 0.3216, 0.5165], ["O", 0.7108, 0.6078, 0.6567], ["O", 0.363, 0.2895, 0.9218], ["Ca", 0.9791, 0.8557, 0.8508], ["O", 0.335, 0.1546, 0.9675], ["O", 0.3312, 0.8023, 0.9131], ["Ca", 0.0776, 0.3939, 0.9517], ["Ca", 0.1321, 0.4927, 0.537], ["Ca", 0.6979, 0.268, 0.5819], ["O", 0.4476, 0.1481, 0.6074], ["Ca", 0.7483, 0.4361, 0.7312], ["Ca", 0.9025, 0.6433, 0.8941], ["Pr", 0.6936, 0.6038, 0.5849], ["O", 0.8358, 0.6866, 0.8212], ["O", 0.139, 0.8157, 0.6084], ["O", 0.1284, 0.1217, 0.609], ["Ca", 0.8185, 0.4707, 0.9467], ["Ca", 0.8231, 0.785, 0.9455], ["Ca", 0.476, 0.8233, 0.5362], ["Ca", 0.8116, 0.4942, 0.6761], ["Ca", 0.4691, 0.1546, 0.5356], ["O", 0.8962, 0.886, 0.7661], ["Ca", 0.2343, 0.7373, 0.6761], ["Ca", 0.9225, 0.3085, 0.9001], ["O", 0.8366, 0.6413, 0.7076], ["Ca", 0.5227, 0.1531, 0.9495], ["O", 0.9137, 0.7077, 0.5624], ["O", 0.802, 0.7482, 0.8739], ["O", 0.0118, 0.5612, 0.5161], ["O", 0.9673, 0.9956, 0.9668], ["O", 0.1133, 0.4016, 0.8756]]}, "definitions": "The barrier for holes is the channel's valence edge less the insulator's, and that for electrons is the insulator's conduction edge less the channel's. By our own rule, the glass's valence edge passes over one filled level for every 20 anions, which in oxides usually puts it 0.2 to 0.7 eV under the highest, and with nitrogen can put it further. Its conduction edge passes over up to as many empty levels that are spread over fewer than ten atoms.", "notes_on_the_results": {"caveats": ["Half or more of this design's stacks partly crystallised, so its mean barriers aren't those of a wholly amorphous insulator."]}, "run_times": ["r²SCAN and HSE06 on the channel's crystal in our DFT code (4 atoms): 11 s on 16 vCPUs (Intel Xeon).", "melt, quench and vibrations of the glass with PET-MAD, 6 runs (115 atoms): 1,529 to 2,124 s each on 4 vCPUs (AMD EPYC).", "r²SCAN relaxation of the glass in our DFT code, 6 runs (115 atoms): 325 to 886 s each on 16 vCPUs (Intel Xeon).", "levels of the glass in our DFT code, once with HSE06 and twice with dielectric-dependent PBE0, 6 runs (115 atoms): 472 to 1,372 s each on 16 vCPUs (Intel Xeon).", "melt and quench of the insulator on the channel with PET-MAD, 10 runs (292 atoms): 1,113 to 1,655 s each on 16 vCPUs (AMD EPYC).", "r²SCAN relaxation of the stack in our DFT code, 10 runs (382 atoms): 579 to 1,709 s each on 16 vCPUs (Intel Xeon)."]}